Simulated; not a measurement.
{"formula": "FeMo2Te4", "space_group": "P1", "property": "orbital make-up of the electronic states", "method": {"name": "r²SCAN+rVV10, with Löwdin's projections of the states", "program": "our DFT code", "known_error": "In our tests on 61 crystals, our DFT code and VASP agreed within 0.05 eV on a centre and 1 point on a share nine times in ten, but another choice of orbitals often changes a share by 10 to 60% of itself, and typically moves a centre by 0.1 eV, or by 0.3 for an early metal's d and 0.7 for a metal's p."}, "notes": ["Our DFT code projects the states on free atoms' orbitals, made orthogonal by Löwdin's method, and our own script averages over energy, so counts and shares are approximate.", "A shell's centre is the mean energy of the middle 80% of its filled states, over all its element's atoms, and its marks are the means around their 10% and 90% points. Its count includes its share of the bonds, so a formally empty shell has one too.", "Energies are from the Fermi level, and states are counted down to −12 eV, or −17 for Mo 4d, Te 5s and Te 5p. A shell may have gaps between its marks, so its centre is a mean and needn't be a level. Weight in a distant band can pull a mark far out, and the centre too.", "Densities of states are of both spins, and are converged to about 5%, except beside narrow peaks and in dips. Those at the Fermi level are averaged over about 0.1 eV, so beside a steep edge they take in its tail.", "The rest of the states lies in shells that aren't named, such as most elements' outer s, or in no orbital, as between the atoms. Most metals' empty p shells aren't projected on, so their neighbours' counts and shares take in part of that weight.", "These states are calculated without spin–orbit coupling, which would split Te 5p.", "The remaining notes are on the crystal's structure and ground state.", "r²SCAN+rVV10 can give a metal moments that are too large, or that the real one lacks, and can choose the wrong order.", "r²SCAN puts the magnetic metals Cr, Fe and Co too low in energy beside many of their compounds, so this crystal's energy above the hull may be too high."], "caution": "The crystal's structure or ground state is in some doubt; see the notes after the results.", "structure": {"cell": {"a": 6.984, "b": 7.107, "c": 7.089, "alpha": 93.43, "beta": 93.23, "gamma": 94.93}, "sites": [["Fe", "1a", 0, 0, 0], ["Fe", "1a", 0.1313, 0.6833, 0.1706], ["Mo", "1a", 0.0852, 0.4893, 0.8265], ["Mo", "1a", 0.2969, 0.8231, 0.8721], ["Mo", "1a", 0.7921, 0.6556, 0.9585], ["Mo", "1a", 0.9586, 0.786, 0.6615], ["Te", "1a", 0.1704, 0.1245, 0.695], ["Te", "1a", 0.2797, 0.6218, 0.5264], ["Te", "1a", 0.3224, 0.0192, 0.2081], ["Te", "1a", 0.4217, 0.5052, 0.0409], ["Te", "1a", 0.6677, 0.9757, 0.7956], ["Te", "1a", 0.7399, 0.4441, 0.6206], ["Te", "1a", 0.8269, 0.8594, 0.2918], ["Te", "1a", 0.9202, 0.3569, 0.1475]], "relaxed_in": "r²SCAN+rVV10", "starting_structure": "a guess, made by putting other elements into another crystal's structure, and relaxing or resizing it with learned potentials"}, "values": {"filled_shells": {"Fe 3d": {"electrons_per_atom": 6.8, "centre_eV": -2.75, "lower_mark_eV": -4.6, "upper_mark_eV": -0.8}, "Mo 4d": {"electrons_per_atom": 5.3, "centre_eV": -2.59, "lower_mark_eV": -5.8, "upper_mark_eV": -0.7}, "Te 5s": {"electrons_per_atom": 1.8, "centre_eV": -11.53, "lower_mark_eV": -12.4, "upper_mark_eV": -7.5}, "Te 5p": {"electrons_per_atom": 4.2, "centre_eV": -3.15, "lower_mark_eV": -5.3, "upper_mark_eV": -1.0}}, "states_at_the_fermi_level_per_eV_per_atom": 0.15, "mean_states_per_eV_per_atom_in_ranges_from_the_fermi_level": {"−1.5 to 0 eV": 0.76, "−0.3 to 0 eV": 0.29, "0 to 0.3 eV": 0.45, "0 to 1.5 eV": 0.56}, "shares_at_the_fermi_level_percent": {"Te 5p": 49, "Mo 4d": 28, "Fe 3d": 18, "Te 5s": 2, "the rest": 3}, "states_at_the_fermi_level_per_eV_per_atom_of_its_element": {"Fe 3d": 0.19, "Mo 4d": 0.15, "Te 5s": 0.004, "Te 5p": 0.13}}, "ground_state": {"method": "r²SCAN+rVV10", "program": "our DFT code", "energy_above_hull_meV_per_atom": 64, "magnetic_order": "ferrimagnetic", "kind_of_order_is_decided_in_this_method": false}, "notes_on_the_results": {"notes": ["Within 1.5 eV of the Fermi level the density of states, per eV and atom and averaged over about 0.1 eV, is highest (1.13) at −1.15 eV. Within 1.5 eV of the Fermi level it is lowest (0.14) at −0.05 eV.", "The remaining notes are on the crystal's structure and ground state.", "The ground state's bands, in r²SCAN+rVV10, touch or overlap only slightly, and that functional can close a real gap.", "Spin–orbit coupling takes the ground state's density of states at the Fermi level from 0.15 to 0.26 per eV per atom."]}, "run_times": {"this_property": ["Our DFT code, r²SCAN+rVV10 single point with density of states (14 atoms, 5×5×5 k-mesh, 10×10×10 k-mesh for the density of states, spin-polarised): 11 min on 16 vCPUs (AMD EPYC)."]}}